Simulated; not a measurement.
{"formula": "MnNiAs", "space_group": "F-43m", "property": "magnetocrystalline anisotropy and orbital moments", "method": {"name": "r²SCAN with spin–orbit coupling, by second variation with a local stand-in for r²SCAN's exchange–correlation kernel in the spins' response", "program": "dft", "known_error": "We haven't tested its orbital moments against measurements."}, "notes": ["Orbital moments are means over a site's atoms, within atomic spheres, in second variation, and positive where parallel to the atom's spin.", "The finest k-mesh has 1,024 points, with 38 empty bands and a smearing of 0.1 eV.", "The remaining notes are on the crystal's structure and ground state.", "r²SCAN can give a metal moments that are too large, or that the real one lacks, and can choose the wrong order.", "r²SCAN's large moments on Mn made several metals' volumes over 5% too large in our tests."], "structure": {"cell": {"a": 5.607}, "sites": [["Mn", "4a", 0, 0, 0], ["Ni", "4c", 0.25, 0.25, 0.25], ["As", "4b", 0.5, 0.5, 0.5]], "relaxed_in": "r²SCAN", "starting_structure": "a calculated one from the Open Quantum Materials Database"}, "values": {"anisotropy_constant_MJ_per_m3": null, "spin_magnetisation_T": 1.06, "orbital_moments_μB": {"spins along a": {"Mn": 0.012, "Ni": 0.004}}}, "ground_state": {"method": "r²SCAN", "program": "dft", "energy_above_hull_meV_per_atom": 0, "magnetic_order": "ferromagnetic"}, "notes_on_the_results": {"notes": ["Spin–orbit coupling is added to the collinear state by second variation. In r²SCAN the spin moments within atomic spheres are Mn 3.74, Ni 0.20, As −0.07 μB.", "The crystal and its order are cubic, so to second order in the coupling no direction is favoured. The fourth-order constant that is left isn't calculated. In a metal it is usually some hundredths of a MJ/m³, but can be much more where an atom has a large orbital moment."]}, "run_times": {"this_property": ["r²SCAN single point with force-theorem magnetic anisotropy (3 atoms, 1,024 k-points, spin-polarised): 71 s on 4 vCPUs (Intel Xeon)."]}}